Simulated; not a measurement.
{"formula": "BiCdS2Br", "space_group": "C2/m", "property": "point defect", "of": {"defect": "Cd on Bi's site"}, "method": {"name": "HSE06 supercell at one k-point, with the atoms held where r²SCAN left them after a search in PBEsol, and corrected for its size", "program": "VASP 6.6.1, with our DFT code for the band gap and the permittivities, and pydefect 0.10.1 for the correction", "known_error": "This sort of defect wasn't checked systematically, but donors' levels deeper than 0.1 eV were 0.3 eV from measured ones on average, and anion vacancies' 0.5 eV; it binds localised holes less deeply than our study in r²SCAN, by up to 2 eV in the widest gaps."}, "notes": ["Charges from +1 to −1 were calculated, in a supercell of 50 atoms whose images lie 9.7 Å apart. There, at one mean-value k-point, away from Γ, VASP relaxed nine defect structures with PBEsol, and then, with r²SCAN, the best at each charge that the defect held. A relaxation stops, often at its first step in the second functional, once it is predicted to gain under 4 meV more in the first or 8 meV in the second, and that gain is counted. One that runs out of steps may have up to 50 meV left. The size correction (after Kumagai and Oba) uses a static permittivity of 15 to 53 by axis.", "This Cd has no valence electron left to give once the defect's charge is −1, so at +1 the further holes are on the host's atoms. Only the nearest neighbours are listed, so longer bonds may be left out.", "In such a compound of Bi, HSE06's gap may be too wide as well as too narrow, and the levels' depths err with it.", "The remaining notes are on the crystal's structure and ground state.", "Without spin–orbit coupling, the gap in r²SCAN of a compound of Pb, Bi or Po can be far wider than the real one, as it is in PbTe and Bi₂Te₃.", "With spin–orbit coupling a gap in r²SCAN is usually too narrow, so it needn't be nearer the real one than the gap without."], "values": {"host_band_gap_eV": 2.58, "stable_charges": [1, -1], "transition_levels": [{"charges": "+1/-1", "above_valence_band_eV": 0.57, "below_conduction_band_eV": 2.01}]}, "structure": {"cell": {"a": 13.073, "b": 4.03, "c": 9.656, "beta": 91.58}, "sites": [["Bi", "4i", 0.283, 0, 0.1941], ["Cd", "2a", 0, 0, 0], ["Cd", "2c", 0, 0, 0.5], ["S", "4i", 0.0812, 0, 0.7564], ["S", "4i", 0.3563, 0, 0.9464], ["Br", "4i", 0.3625, 0, 0.57]], "relaxed_in": "r²SCAN", "starting_structure": "a measured one from the Crystallography Open Database"}, "ground_state": {"method": "r²SCAN", "program": "our DFT code", "energy_above_hull_meV_per_atom": 0, "magnetic_order": "none"}, "notes_on_the_results": {"notes": ["VASP then ran HSE06 on four of the defect's structures and on the perfect cell, with the atoms held. Those are the states that were stable in r²SCAN or might become so, and the hybrid hasn't tested any other charge. The valence-band top is the perfect cell's highest level, moved by r²SCAN's step from its k-point to the true top, and the gap of 2.6 eV is HSE06's by our DFT code. These values leave out spin–orbit coupling, which narrows the ground state's gap by 0.43 eV.", "As the Fermi level rises through the gap, the defect's charge goes from +1 to −1. (+1/−1) lies 0.57 eV above the valence-band top and 2.01 eV below the conduction-band bottom. It takes more than one electron at once (negative U), and there the charge 0 lies 0.23 eV higher.", "Counting from the valence-band top, the study from r²SCAN's energies, in the same gap, has (+1/0) at 0.48 eV; (0/−1) at 0.51 eV. That study's energy at a charge of 0 isn't plain r²SCAN's, whose self-interaction tends to spread a carrier. The trapped hole's energy is taken from its orbital, as calculated in the same structure without that carrier.", "At a charge of −1, it has 5 S at 2.57 to 2.90 Å, where Bi had 5 S at 2.60 to 3.01 Å, and lies 0.3 Å off the site. At a charge of +1, it has 4 S at 2.68 to 2.72 Å, where Bi had 5 S at 2.60 to 3.01 Å (of which 1 S is now 3.40 Å away), and lies 0.3 Å off the site, and one S atom has moved 0.8 Å away from the defect's site, and one Br and one S have formed a bond of 2.25 Å.", "With self-interaction taken out, the study in r²SCAN traps a hole 0.51 eV from the valence-band top, at a charge of 0. Methods can differ by half an eV or more on such a carrier, even on one structure."]}, "run_times": {"this_property": ["Our DFT code, r²SCAN single point, 2 runs (10 atoms): 8 s (40 k-points) and 15 s (162 k-points) on 4 vCPUs (AMD EPYC).", "Our DFT code, HSE06 single point with band energies (10 atoms, 48 k-points, bands at 1 k-point): 42 s on 16 vCPUs (AMD EPYC).", "Our DFT code, r²SCAN single point with band energies (10 atoms, 96 k-points, bands at 4 k-points): 19 s on 4 vCPUs (Intel Xeon).", "Our DFT code, r²SCAN DFPT Γ-point phonons, permittivity and Born charges with their ground state (10 atoms, 60 k-points, further k-points of its own for the field's response): 53 s on 16 vCPUs (AMD EPYC).", "pydefect, finite-size charge corrections, 16 runs: 2 to 4 s each on 4 vCPUs, summing to 45 s.", "Its runs, timed or not, include those on the perfect crystal, and the semilocal search for the defect's structures."]}}